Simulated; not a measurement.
{"formula": "Rb2WCl2F4", "space_group": "C2/m", "property": "magnetic ground state among collinear orders", "method": {"name": "r²SCAN+U (U = 3 eV on W)", "program": "dft", "known_error": "On oxides and halides with a U in our tests, it told rightly whether a magnet has a net moment or is an antiferromagnet in 158 of 184, missed measured ordered moments by 0.3 μB on average, and gave an order to 10 of 11 that really have none. Its competing phases and elements may have used any of our builds. Put on one zero, their energies agreed within 0.13 meV per atom in nine of ten, but about one magnetic run in fifty ended in another state."}, "notes": ["The moments are spins alone, and a site's is that within a sphere whose radius is about 0.4 of its atom's shortest bond. That holds only a third to three quarters of a 4d or 5d ion's spin.", "The values with spin–orbit coupling rest on a further run, with no atom moved and the spins started along c. All the others leave it out.", "The gap in r²SCAN+U may be too narrow, but a U on Mo or W can also open a gap in a crystal that is really a metal.", "The magnetic orders were compared without spin–orbit coupling, which is strong on W, and can change which is lowest."], "caution": "Some of these results are doubtful; see the notes after them.", "values": {"magnetic_order": "antiferromagnetic", "kind_of_order_is_decided_in_this_method": false, "net_moment_μB_per_formula_unit": 0.0, "site_moments_μB": {"W": [0.9, -0.9], "F": [0.03, -0.03]}, "with_spin_orbit": {"sizes_of_spin_moments_μB": {"W": 0.88}}, "without_it_on_the_same_k_points": {"sizes_of_spin_moments_μB": {"W": 0.9}}, "list_of_orders": [{"order": "the ground state's order (spins opposed in none of the W–W pairs at 5.17 Å, none at 6.24 Å and all at 6.84 Å)", "energy_meV_per_magnetic_atom": -0.4}, {"order": "spins opposed in all of the W–W pairs at 5.17 Å, none at 6.24 Å and all at 6.84 Å", "energy_meV_per_magnetic_atom": -0.3}, {"order": "spins opposed in none of the W–W pairs at 5.17 Å, all at 6.24 Å and half at 6.84 Å", "energy_meV_per_magnetic_atom": -0.2}, {"order": "spins opposed in all of the W–W pairs at 5.17 Å, all at 6.24 Å and half at 6.84 Å", "energy_meV_per_magnetic_atom": -0.1}, {"order": "parallel spins", "energy_meV_per_magnetic_atom": 0}]}, "structure": {"cell": {"a": 12.167, "b": 6.243, "c": 5.169, "beta": 93.28}, "sites": [["Rb", "4i", 0.3598, 0, 0.3432], ["W", "2a", 0, 0, 0], ["Cl", "4i", 0.1826, 0, 0.823], ["F", "8j", 0.0496, 0.2266, 0.2397]], "relaxed_in": "r²SCAN+U (U = 3 eV on W)", "starting_structure": "a calculated one from the Alexandria database"}, "ground_state": {"method": "r²SCAN+U", "program": "dft", "energy_above_hull_meV_per_atom": 0}, "notes_on_the_results": {"notes": ["By their coarse meshes of k-points, the list's energies can be several meV off.", "The lowest orders that were compared lie within 1 meV per magnetic atom of each other, so in this method the crystal would order only below about 10 K, if at all, unless other pairs of spins couple more strongly.", "The magnetic order is undecided, since the lowest states are too close to rank with confidence. One of them has a net moment of 2.0 μB per formula unit, and the values are for another. Spins are parallel out to 6.24 Å, and opposed in all of the W–W pairs at 6.84 Å and in none at 8.11 Å. The spins form alternating (100) layers, 6.1 Å apart.", "This is the lowest state found from seven collinear starts. The list's distances and energies, per W, are from rougher runs with fewer k-points, on the structure relaxed from parallel spins. With the full k-points, and relaxed only where that promised a gain, this state lies 0.4 meV per W below parallel spins. Relaxing this order promised next to no gain, so its structure is the one to which the parallel start relaxed. The gap depends on the order: in r²SCAN+U and on the same k-points, another state, with a net moment of 2.0 μB per formula unit, has a gap that is 0.12 eV narrower. The list leaves out further states, from +0.1 up.", "The electrons with a U may settle in several states, and this is the lowest that a search found in this cell."]}}